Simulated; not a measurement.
{"formula": "C8H7BrO3", "space_group": "C2/c", "property": "band gap", "method": {"name": "HSE06, without phonons or spin–orbit coupling, but for the values that name the coupling", "program": "dft", "known_error": ""}, "notes": ["Coordinates of k are in the reciprocal axes of the conventional cell."], "values": {"band_gap_eV": 3.69, "gap_type": "direct", "valence_top_at": "zone-boundary point k = (1, 0, 0)", "conduction_bottom_at": "zone-boundary point k = (1, 0, 0)", "least_direct_gap_eV": 3.69, "band_gap_with_spin_orbit_eV": 3.68}, "structure": {"cell": {"a": 28.527, "b": 3.834, "c": 16.662, "beta": 119.65}, "sites": [["C", "8f", 0.0157, 0.1745, 0.3909], ["C", "8f", 0.0718, 0.4017, 0.1667], ["C", "8f", 0.1168, 0.3129, 0.822], ["C", "8f", 0.1174, 0.4154, 0.7417], ["C", "8f", 0.1608, 0.1438, 0.8913], ["C", "8f", 0.1633, 0.344, 0.733], ["C", "8f", 0.2064, 0.0764, 0.8833], ["C", "8f", 0.2076, 0.1755, 0.8047], ["H", "8f", 0.0042, 0.0543, 0.9159], ["H", "8f", 0.037, 0.3558, 0.4482], ["H", "8f", 0.0405, 0.104, 0.3608], ["H", "8f", 0.0817, 0.3699, 0.8285], ["H", "8f", 0.132, 0.4442, 0.1158], ["H", "8f", 0.2411, 0.0549, 0.4383], ["H", "8f", 0.243, 0.1252, 0.7984], ["O", "8f", 0.0312, 0.3418, 0.1827], ["O", "8f", 0.0705, 0.3102, 0.0948], ["O", "8f", 0.1662, 0.4364, 0.6582], ["Br", "8f", 0.1599, 0.0103, 0.4987]], "relaxed_in": "r²SCAN+rVV10", "starting_structure": "a measured one from the Crystallography Open Database"}, "ground_state": {"method": "r²SCAN+rVV10", "program": "dft", "energy_above_hull_meV_per_atom": 242, "band_gap_eV": 2.91, "magnetic_order": "none"}, "notes_on_the_results": {"notes": ["The valence bands are as high at Γ, to within 0.01 eV.", "The gap with spin–orbit coupling is HSE06's, less the 0.01 eV that the coupling takes from the gap in r²SCAN on this structure.", "The remaining notes are on the crystal's structure and ground state.", "Its volume ends 7% smaller than in the measured structure from which it began. The calculation leaves out thermal and zero-point expansion."]}, "run_times": {"this_property": ["HSE06 single point with band energies (76 atoms, 12 k-points, bands at 5 k-points): 39 s on 32 vCPUs (Intel Xeon).", "r²SCAN single point, 2 runs (76 atoms): 15 s (60 k-points) and 23 s (20 k-points) on 16 vCPUs.", "r²SCAN single point with band energies, 2 runs (76 atoms, 20 k-points): 13 s (bands at 22 k-points) and 65 s (bands at 50 k-points) on 16 vCPUs.", "r²SCAN+SOC single point with band energies (76 atoms, 20 k-points, with a search for the band edges over many further k-points): 93 s on 16 vCPUs (Intel Xeon).", "Together these used 77 vCPU-minutes.", "Of these, the runs added for a study of the band edges with spin–orbit coupling (methods run: r²SCAN, r²SCAN+SOC) used 56 vCPU-minutes.", "A calculation may also rest on runs that weren't added for it."]}}